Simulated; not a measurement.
{"formula": "MgZnSeS", "space_group": "R3m", "property": "quasiparticle band gap", "method": {"name": "G₀W₀ from r²SCAN, without phonons or spin–orbit coupling, but for the values that name the coupling", "program": "dft", "known_error": "In our tests on 44 semiconductors without heavy atoms, none an oxide, G₀W₀ from r²SCAN missed the measured band gap by 0.15 eV on average, and was more often too wide."}, "notes": ["For the gap with spin–orbit coupling, each band edge is moved as the coupling moves it in r²SCAN.", "Excitons absorb light below this gap: by some tens of meV in a covalent semiconductor, by up to several tenths of an eV in an oxide, and by 1 to 4 eV where molecular ions or separate groups, such as NO₂⁻ or VO₄³⁻, hold them.", "The DFT code gives the quasiparticle levels, and our own scripts extrapolate them in plane waves and k-points and interpolate them onto a denser mesh of k-points."], "values": {"band_gap_eV": 3.61, "gap_type": "direct", "valence_top_at": "Γ", "conduction_bottom_at": "Γ", "least_direct_gap_eV": 3.61, "numerical_error_eV": 0.07, "quasiparticle_weight_at_valence_top": 0.79, "quasiparticle_weight_at_conduction_bottom": 0.81, "gap_between_the_same_states_in_r²SCAN_eV": 2.53, "gap_between_the_same_states_with_bare_exchange_eV": 9.1, "band_gap_with_spin_orbit_eV": 3.5, "least_direct_gap_with_spin_orbit_eV": 3.5}, "structure": {"cell": {"a": 4.011, "c": 19.619}, "sites": [["Mg", "3a", 0, 0, 0], ["Zn", "3a", 0, 0, 0.4923], ["Se", "3a", 0, 0, 0.8683], ["S", "3a", 0, 0, 0.3731]], "relaxed_in": "r²SCAN", "starting_structure": "a calculated one from the Alexandria database"}, "ground_state": {"method": "r²SCAN", "program": "dft", "energy_above_hull_meV_per_atom": 26, "band_gap_eV": 2.53, "magnetic_order": "none"}, "notes_on_the_results": {"notes": ["On 64 k-points, with the screening and the empty bands cut off at 100 eV, G₀W₀'s gap is an unconverged 3.50 eV. Extrapolating the mesh, from 32 and 64 points, changes that by +0.04 eV. Extrapolating the basis, by runs with harder PAW files and cutoffs of up to 400 eV on a coarser mesh, and by a remainder that is fitted to higher cutoffs in small cells, changes it by +0.07 eV. The numerical error is about ±0.07 eV, mostly from the basis."]}, "run_times": {"this_property": ["G₀W₀@r²SCAN quasiparticle energies with their ground state, 6 runs (4 atoms): from 5 s (4 k-points, 229 bands, 100 eV screening cutoff) to 29 s (4 k-points, 1,681 bands, 400 eV screening cutoff) on 4 vCPUs (AMD EPYC), summing to 86 s.", "r²SCAN single point with band energies (4 atoms, 108 k-points, bands at 10 k-points): 5 s on 4 vCPUs (AMD EPYC).", "r²SCAN+SOC single point with band energies (4 atoms, 108 k-points, with a search for the band edges over many further k-points): 5 s on 16 vCPUs (AMD EPYC).", "Together these used 7.4 vCPU-minutes."]}}